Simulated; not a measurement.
{"formula": "IrSe2", "space_group": "Pnma", "property": "relaxed structure and ground state", "method": {"name": "optB88-vdW", "program": "VASP 6.6.1", "in_general": "The crystal is relaxed with density functional theory in VASP, a plane-wave PAW code, using optB88-vdW, a nonlocal van der Waals functional, with spin. DFT starts from a learned potential's guess (PET-MAD or PET-OMat) where that lies near the starting structure, and from the starting structure too where the guess goes far. A few collinear magnetic orders are tried wherever a moment survives, and the relaxation keeps the starting symmetry unless such an order lowers it. All this is at 0 K, for perfectly ordered crystals, without zero-point energy, spin–orbit coupling or a Hubbard U. VASP gives the energies, forces and stresses, and our own optimiser moves the atoms and the cell, with the stress corrected for the finite cutoff."}, "values": {"volume_Å3_per_atom": 20.35, "density_g_per_cm3": 9.52, "formation_energy_eV_per_atom": -0.33, "band_gap_eV": 0.0, "magnetic_order": "none"}, "structure": {"cell": {"a": 21.302, "b": 3.8, "c": 6.032}, "sites": [["Ir", "4c", 0.0761, 0.25, 0.0718], ["Ir", "4c", 0.3054, 0.25, 0.0609], ["Se", "4c", 0.1211, 0.25, 0.4543], ["Se", "4c", 0.2613, 0.25, 0.6858], ["Se", "4c", 0.3619, 0.25, 0.429], ["Se", "4c", 0.4917, 0.25, 0.7267]], "relaxed_in": "optB88-vdW", "starting_structure": "a measured one from the Crystallography Open Database", "before_relaxation": {"space_group": "Pnma", "cell": {"a": 20.94, "b": 3.74, "c": 5.93}, "sites": [["Ir", "4c", 0.076, 0.25, 0.073], ["Ir", "4c", 0.304, 0.25, 0.058], ["Se", "4c", 0.121, 0.25, 0.455], ["Se", "4c", 0.263, 0.25, 0.676], ["Se", "4c", 0.363, 0.25, 0.426], ["Se", "4c", 0.493, 0.25, 0.73]]}}, "measured": ["Measured at an unlisted temperature: a = 20.940 Å, b = 3.740 Å and c = 5.930 Å (Wyckoff, Crystal Structures, volume 1, 1963; COD 9009096). The relaxed volume is 5.1% larger. In the measured cell, the relaxed fractional coordinates put every atom within 0.07 Å of its measured place."], "notes_on_the_results": {"notes": ["Relaxed IrSe₂: space group Pnma, 24 atoms in the primitive cell, 20.35 Å³ per atom, 9.52 g/cm³", "Neighbours: Ir1 has 6 Se at 2.47 to 2.56 Å [IrSe₆ octahedron, angles 82 to 101°]. Ir2 has 6 Se at 2.45 to 2.54 Å [IrSe₆ octahedron, angles 82 to 99°]. Se1 has 3 Ir (1 at 2.50 and 2 at 2.54 Å). Se2 has 3 Ir (1 at 2.45 and 2 at 2.49 Å) and 1 Se at 2.64 Å. Se3 has 3 Ir (2 at 2.47 and 1 at 2.53 Å) and 1 Se at 2.64 Å. Se4 has 3 Ir (1 at 2.54 and 2 at 2.56 Å). The shortest Ir–Ir distance is 3.80 Å.", "Formation energy: −0.330 eV per atom, from fcc Ir (space group Fm-3m) and trigonal Se (space group P3_121).", "Magnetism: no moments. No lower state came from starting with parallel spins.", "Band gap (optB88-vdW): none, or under 0.05 eV, as the valence and conduction bands touch or nearly do. The density of states at the Fermi level, averaged over about 0.1 eV, is 0.09 per eV per atom."]}, "run_times": {"this_calculation": ["VASP, optB88-vdW single point, 5 runs (24 atoms): from 72 s (48 k-points, light settings) to 3.9 min (96 k-points) on 32 vCPUs, summing to 14 min.", "The learned potential PET-OMat, finite-difference Hessian to precondition DFT's relaxation (24 atoms): 12 s on 4 vCPUs (Intel Xeon).", "VASP, optB88-vdW relaxation (24 atoms, 20 k-points, 4 steps): 4.9 min on 32 vCPUs (Intel Xeon).", "VASP, optB88-vdW single point with band energies (24 atoms, 96 k-points, bands at 285 k-points): 13 min on 32 vCPUs (AMD EPYC).", "Together these used 17 vCPU-hours."]}}